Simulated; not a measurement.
{"series": "Oxygen vacancies in amorphous In–Si–Zn oxide (In:Si:Zn = 3:1:2)", "what_changes": "the site, named by the metals about the O that was taken out", "about": "These values are gathered from the members' own records, and the series may have further members that aren't given here. A pair of members is compared in the methods that have both. The methods disagree on it if two put it in opposite orders, each by more than any stated margin, and it's otherwise too close to tell if one is within that margin. Signs are counted likewise. A percentage is null where the mean size is within the margin. Agreement between methods doesn't show that they're right.", "quantities": [{"quantity": "the level (+2/0) from the conduction edge, in eV", "methods_and_checks": ["Plane-wave PAW DFT, in periodic amorphous cells of 52 to 72 metal atoms that a learned potential quenched and r²SCAN relaxed. r²SCAN found the structures, and the hybrids are single points there. DD-PBE0 has 1/ε∞ of exact exchange, and HISS is a double range-separated hybrid. \"HSE06, relaxed\" is no single point, but has each structure converged again in HSE06. At each charge DFT relaxed starting structures about the site, and for a full shell that stayed there a learned potential proposed more. The lowest form at the site was taken, which needn't be the lowest in the cell. Where hops were searched, it then settled, step by step, into any lower minimum that it reaches with its electrons kept, either over less than 0.2 eV or, if that minimum is no hop away, by a way no higher than its lowest hop. Values are for the settled form unless they say otherwise. A vacancy lies at that O site of the perfect film which is left over when all O are matched to those by the least movement, so it can move while trapped electrons stay on some of the same metals. An ionised one often settles at another site, and its main level then includes that move. Annealing, which wasn't done, would let an ionised one find lower sites and the glass close up further about it, and so raise its levels. Where no other start held two electrons, some moved metals or an O by 1 to 3 Å to make room for them, and how fast such a form arises is unknown. A formation energy has the Fermi level at the conduction edge, counts O from ½O₂ and H from ½H₂ at rest, and has Kumagai and Oba's correction for a charge's images. A level (q/q′) is the Fermi level at which those charges tie. Levels are counted from the same method's conduction edge in the perfect cell, with its atoms at rest, so a negative one is in the gap and a positive one in the band. A site that has no such form, as one that traps nothing, has no value. A random sample of defects was repeated, across some tens of amorphous oxides of In or Sn with various other cations. From each method's conduction edge, 136 levels lay on average 0.53 eV higher in r²SCAN than in the RPA with G₀W₀'s edge, and 0.38 higher in HSE06 (20 and 14% of G₀W₀'s gap). DD-PBE0's and HISS's differed from the RPA's by 2 and 4% of it (root mean squares), though their gaps are 19 and 23% wider. None of those was a one-electron level, or that of a hydroxyl's own search. Shallow forms may ionise in a larger cell. Nothing that this method gives for defects in this film has been checked against measurements. Against six measured amorphous oxides with Sn or Mg, HSE06's gaps were on average 31% too narrow, and HISS's and DD-PBE0's 12 and 15% off (root mean squares). What follows is of the same method in oxides of In, Ga and Zn alone. We found no measured thermodynamic level or formation energy of this defect in an amorphous film, so those and their trends with composition are unchecked. In crystalline ZnO, each method makes the vacancy deep, with no stable +1 charge, as is observed. Its filled level's depth there was 32% (1.0 eV) less than its absorption peak's energy in HSE06, which misses our bar of 0.8 eV, and 9 to 11% less in DD-PBE0 and HISS. With no bar set, 53 neutral vacancies' filled levels in amorphous InGaZnO₄ were compared with the mean optical depths of states in two sorts of transistor, which were put down to vacancies only by comparison with DFT. On average HSE06's were 17 and 31% too shallow, DD-PBE0's 36 and 13% too deep, and HISS's within 15%. HSE06's gap of amorphous InGaZnO₄ is 21% under measured ones, and DD-PBE0's and HISS's are 8 to 9% over."], "members": [{"member": "cell 1, site 135 (SiZn2)", "r²SCAN": 0.83, "HSE06": 0.61, "DD-PBE0": 0.19, "HISS": 0.28, "HSE06, relaxed": 0.58}, {"member": "cell 1, site 136 (In3)", "note": "Its trapped form is shallow in r²SCAN.", "r²SCAN": 0.33, "HSE06": 0.1, "DD-PBE0": -0.32, "HISS": -0.23, "HSE06, relaxed": 0.06}, {"member": "cell 1, site 87 (In2Zn2)", "r²SCAN": 0.17, "HSE06": -0.05, "DD-PBE0": -0.48, "HISS": -0.4}, {"member": "cell 1, site 92 (In4)", "r²SCAN": -0.17, "HSE06": -0.32, "DD-PBE0": -0.74, "HISS": -0.67}, {"member": "cell 2, site 100 (In3)", "r²SCAN": -0.51, "HSE06": -0.78, "DD-PBE0": -1.22, "HISS": -1.19, "HSE06, relaxed": -0.81}, {"member": "cell 2, site 104 (In3Zn)", "r²SCAN": -0.17, "HSE06": -0.36, "DD-PBE0": -0.78, "HISS": -0.66, "HSE06, relaxed": -0.38}, {"member": "cell 2, site 118 (In2Si)", "r²SCAN": 0.99, "HSE06": 0.78, "DD-PBE0": 0.36, "HISS": 0.49, "HSE06, relaxed": 0.75}, {"member": "cell 2, site 122 (In2Si)", "r²SCAN": 0.5, "HSE06": 0.26, "DD-PBE0": -0.17, "HISS": -0.07, "HSE06, relaxed": 0.22}, {"member": "cell 3, site 112 (In2Si)", "note": "Its defect led to a lower form of the cell. Its trapped form is shallow in r²SCAN.", "r²SCAN": 0.95, "HSE06": 0.8, "DD-PBE0": 0.42, "HISS": 0.68}, {"member": "cell 3, site 62 (In2Si)", "note": "Its defect led to a lower form of the cell.", "r²SCAN": 0.85, "HSE06": 0.66, "DD-PBE0": 0.25, "HISS": 0.39, "HSE06, relaxed": 0.62}, {"member": "cell 3, site 73 (InSiZn)", "note": "Its trapped form is shallow in r²SCAN.", "r²SCAN": 0.5, "HSE06": 0.35, "DD-PBE0": -0.06, "HISS": 0.07, "HSE06, relaxed": 0.31}, {"member": "cell 3, site 84 (In2Zn)", "r²SCAN": 0.33, "HSE06": 0.14, "DD-PBE0": -0.27, "HISS": -0.14, "HSE06, relaxed": 0.1}, {"member": "cell 4, site 113 (InZn3)", "r²SCAN": 0.0, "DD-PBE0": -0.63, "HISS": -0.55, "HSE06, relaxed": -0.22}, {"member": "cell 4, site 118 (In2Zn2)", "r²SCAN": 0.11, "HSE06": -0.06, "DD-PBE0": -0.47, "HISS": -0.36, "HSE06, relaxed": -0.09}, {"member": "cell 4, site 63 (In3Zn)", "note": "It traps nothing in r²SCAN."}, {"member": "cell 4, site 87 (In4)", "r²SCAN": 0.6, "HSE06": 0.39, "DD-PBE0": -0.04, "HISS": 0.07, "HSE06, relaxed": 0.36}, {"member": "cell 5, site 144 (In4)", "r²SCAN": 0.04, "HSE06": -0.14, "DD-PBE0": -0.56, "HISS": -0.47, "HSE06, relaxed": -0.17}, {"member": "cell 5, site 71 (In2Zn)", "note": "Its defect led to a lower form of the cell.", "r²SCAN": 0.39, "HSE06": 0.28, "DD-PBE0": -0.12, "HISS": 0.08, "HSE06, relaxed": 0.26}, {"member": "cell 5, site 90 (Si2)", "r²SCAN": 1.72, "HSE06": 1.57, "DD-PBE0": 1.15, "HISS": 1.26, "HSE06, relaxed": 1.5}, {"member": "cell 5, site 95 (In2Zn2)", "note": "Its defect led to a lower form of the cell.", "r²SCAN": 0.42, "HSE06": 0.25, "DD-PBE0": -0.16, "HISS": -0.03}, {"member": "cell 6, site 122 (In2Zn)", "r²SCAN": 0.01, "HSE06": -0.2, "DD-PBE0": -0.61, "HISS": -0.49, "HSE06, relaxed": -0.25}, {"member": "cell 6, site 124 (InSiZn)", "r²SCAN": 0.18, "HSE06": -0.09, "DD-PBE0": -0.52, "HISS": -0.5, "HSE06, relaxed": -0.11}, {"member": "cell 6, site 130 (In3Zn)", "HSE06": 0.28, "DD-PBE0": -0.12, "HISS": 0.06, "HSE06, relaxed": 0.23}, {"member": "cell 6, site 79 (In2Si)", "r²SCAN": 1.0, "HSE06": 0.76, "DD-PBE0": 0.33, "HISS": 0.41, "HSE06, relaxed": 0.72}]}, {"quantity": "the level (+2/0) from the conduction edge once each charge has made the most downhill of its lowest few hops, if any, in eV", "methods_and_checks": ["Plane-wave PAW DFT, in periodic amorphous cells of 52 to 72 metal atoms that a learned potential quenched and r²SCAN relaxed. r²SCAN found the structures, and the hybrids are single points there. DD-PBE0 has 1/ε∞ of exact exchange, and HISS is a double range-separated hybrid. \"HSE06, relaxed\" is no single point, but has each structure converged again in HSE06. At each charge DFT relaxed starting structures about the site, and for a full shell that stayed there a learned potential proposed more. The lowest form at the site was taken, which needn't be the lowest in the cell. Where hops were searched, it then settled, step by step, into any lower minimum that it reaches with its electrons kept, either over less than 0.2 eV or, if that minimum is no hop away, by a way no higher than its lowest hop. Values are for the settled form unless they say otherwise. A vacancy lies at that O site of the perfect film which is left over when all O are matched to those by the least movement, so it can move while trapped electrons stay on some of the same metals. An ionised one often settles at another site, and its main level then includes that move. Annealing, which wasn't done, would let an ionised one find lower sites and the glass close up further about it, and so raise its levels. Where no other start held two electrons, some moved metals or an O by 1 to 3 Å to make room for them, and how fast such a form arises is unknown. A formation energy has the Fermi level at the conduction edge, counts O from ½O₂ and H from ½H₂ at rest, and has Kumagai and Oba's correction for a charge's images. A level (q/q′) is the Fermi level at which those charges tie. Levels are counted from the same method's conduction edge in the perfect cell, with its atoms at rest, so a negative one is in the gap and a positive one in the band. A site that has no such form, as one that traps nothing, has no value. A random sample of defects was repeated, across some tens of amorphous oxides of In or Sn with various other cations. From each method's conduction edge, 136 levels lay on average 0.53 eV higher in r²SCAN than in the RPA with G₀W₀'s edge, and 0.38 higher in HSE06 (20 and 14% of G₀W₀'s gap). DD-PBE0's and HISS's differed from the RPA's by 2 and 4% of it (root mean squares), though their gaps are 19 and 23% wider. None of those was a one-electron level, or that of a hydroxyl's own search. Shallow forms may ionise in a larger cell. Nothing that this method gives for defects in this film has been checked against measurements. Against six measured amorphous oxides with Sn or Mg, HSE06's gaps were on average 31% too narrow, and HISS's and DD-PBE0's 12 and 15% off (root mean squares). What follows is of the same method in oxides of In, Ga and Zn alone. We found no measured thermodynamic level or formation energy of this defect in an amorphous film, so those and their trends with composition are unchecked. In crystalline ZnO, each method makes the vacancy deep, with no stable +1 charge, as is observed. Its filled level's depth there was 32% (1.0 eV) less than its absorption peak's energy in HSE06, which misses our bar of 0.8 eV, and 9 to 11% less in DD-PBE0 and HISS. With no bar set, 53 neutral vacancies' filled levels in amorphous InGaZnO₄ were compared with the mean optical depths of states in two sorts of transistor, which were put down to vacancies only by comparison with DFT. On average HSE06's were 17 and 31% too shallow, DD-PBE0's 36 and 13% too deep, and HISS's within 15%. HSE06's gap of amorphous InGaZnO₄ is 21% under measured ones, and DD-PBE0's and HISS's are 8 to 9% over."], "members": [{"member": "cell 1, site 135 (SiZn2)", "r²SCAN": 0.61, "HSE06": 0.34, "DD-PBE0": -0.1, "HISS": -0.08, "HSE06, relaxed": 0.3}, {"member": "cell 1, site 136 (In3)", "note": "Its trapped form is shallow in r²SCAN.", "r²SCAN": 0.33, "HSE06": 0.1, "DD-PBE0": -0.32, "HISS": -0.23, "HSE06, relaxed": 0.06}, {"member": "cell 1, site 87 (In2Zn2)", "r²SCAN": 0.48, "HSE06": 0.23, "DD-PBE0": -0.2, "HISS": -0.11, "HSE06, relaxed": 0.2}, {"member": "cell 1, site 92 (In4)", "r²SCAN": 0.18, "HSE06": 0.03, "DD-PBE0": -0.39, "HISS": -0.28}, {"member": "cell 2, site 100 (In3)", "r²SCAN": -0.31, "HSE06": -0.6, "DD-PBE0": -1.05, "HISS": -1.05, "HSE06, relaxed": -0.64}, {"member": "cell 2, site 104 (In3Zn)", "r²SCAN": -0.09, "HSE06": -0.3, "DD-PBE0": -0.71, "HISS": -0.6}, {"member": "cell 2, site 118 (In2Si)", "r²SCAN": 0.33, "HSE06": 0.12, "DD-PBE0": -0.31, "HSE06, relaxed": 0.09}, {"member": "cell 2, site 122 (In2Si)", "r²SCAN": 0.5, "HSE06": 0.26, "DD-PBE0": -0.17, "HISS": -0.07, "HSE06, relaxed": 0.22}, {"member": "cell 3, site 112 (In2Si)", "note": "Its defect led to a lower form of the cell. Its trapped form is shallow in r²SCAN.", "r²SCAN": 0.95, "HSE06": 0.8, "DD-PBE0": 0.42, "HISS": 0.68}, {"member": "cell 3, site 62 (In2Si)", "note": "Its defect led to a lower form of the cell.", "r²SCAN": 0.72, "DD-PBE0": 0.01, "HISS": 0.02}, {"member": "cell 3, site 73 (InSiZn)", "note": "Its trapped form is shallow in r²SCAN.", "r²SCAN": 0.5, "HSE06": 0.35, "DD-PBE0": -0.06, "HISS": 0.07, "HSE06, relaxed": 0.31}, {"member": "cell 3, site 84 (In2Zn)", "r²SCAN": 0.6, "HSE06": 0.37, "DD-PBE0": -0.04, "HISS": 0.08, "HSE06, relaxed": 0.33}, {"member": "cell 4, site 113 (InZn3)", "r²SCAN": 0.4, "HSE06": 0.24, "DD-PBE0": -0.17, "HISS": -0.03}, {"member": "cell 4, site 118 (In2Zn2)", "r²SCAN": 0.14, "HSE06": -0.12, "DD-PBE0": -0.57, "HISS": -0.55, "HSE06, relaxed": -0.14}, {"member": "cell 4, site 87 (In4)", "r²SCAN": 0.6, "HSE06": 0.39, "DD-PBE0": -0.04, "HISS": 0.07, "HSE06, relaxed": 0.36}, {"member": "cell 5, site 144 (In4)", "r²SCAN": 0.27, "HSE06": 0.07, "DD-PBE0": -0.36, "HISS": -0.34, "HSE06, relaxed": 0.04}, {"member": "cell 5, site 71 (In2Zn)", "note": "Its defect led to a lower form of the cell.", "r²SCAN": 0.39, "HSE06": 0.28, "DD-PBE0": -0.12, "HISS": 0.08, "HSE06, relaxed": 0.26}, {"member": "cell 5, site 90 (Si2)", "r²SCAN": 1.5, "HSE06": 1.31, "DD-PBE0": 0.88, "HISS": 0.97, "HSE06, relaxed": 1.26}, {"member": "cell 5, site 95 (In2Zn2)", "note": "Its defect led to a lower form of the cell.", "r²SCAN": 0.77, "HSE06": 0.62, "DD-PBE0": 0.23, "HISS": 0.42, "HSE06, relaxed": 0.58}, {"member": "cell 6, site 122 (In2Zn)", "r²SCAN": -0.18, "HSE06": -0.37, "DD-PBE0": -0.77, "HSE06, relaxed": -0.33}, {"member": "cell 6, site 124 (InSiZn)", "r²SCAN": 0.23, "HSE06": 0.16, "HISS": -0.01, "HSE06, relaxed": 0.12}, {"member": "cell 6, site 130 (In3Zn)", "HSE06": 0.28, "DD-PBE0": -0.12, "HISS": 0.06, "HSE06, relaxed": 0.23}, {"member": "cell 6, site 79 (In2Si)", "r²SCAN": 1.15, "HSE06": 0.95, "DD-PBE0": 0.54, "HISS": 0.68, "HSE06, relaxed": 0.95}]}, {"quantity": "the level (+2/0) from the conduction edge with both charges at the chosen site, before any settling elsewhere, in eV"}, {"quantity": "the formation energy at charge +2, in eV", "methods_and_checks": ["Plane-wave PAW DFT, in periodic amorphous cells of 52 to 72 metal atoms that a learned potential quenched and r²SCAN relaxed. r²SCAN found the structures, and the hybrids are single points there. DD-PBE0 has 1/ε∞ of exact exchange, and HISS is a double range-separated hybrid. \"HSE06, relaxed\" is no single point, but has each structure converged again in HSE06. At each charge DFT relaxed starting structures about the site, and for a full shell that stayed there a learned potential proposed more. The lowest form at the site was taken, which needn't be the lowest in the cell. Where hops were searched, it then settled, step by step, into any lower minimum that it reaches with its electrons kept, either over less than 0.2 eV or, if that minimum is no hop away, by a way no higher than its lowest hop. Values are for the settled form unless they say otherwise. A vacancy lies at that O site of the perfect film which is left over when all O are matched to those by the least movement, so it can move while trapped electrons stay on some of the same metals. An ionised one often settles at another site, and its main level then includes that move. Annealing, which wasn't done, would let an ionised one find lower sites and the glass close up further about it, and so raise its levels. Where no other start held two electrons, some moved metals or an O by 1 to 3 Å to make room for them, and how fast such a form arises is unknown. A formation energy has the Fermi level at the conduction edge, counts O from ½O₂ and H from ½H₂ at rest, and has Kumagai and Oba's correction for a charge's images. A level (q/q′) is the Fermi level at which those charges tie. Levels are counted from the same method's conduction edge in the perfect cell, with its atoms at rest, so a negative one is in the gap and a positive one in the band. A site that has no such form, as one that traps nothing, has no value. A random sample of defects was repeated, across some tens of amorphous oxides of In or Sn with various other cations. From each method's conduction edge, 136 levels lay on average 0.53 eV higher in r²SCAN than in the RPA with G₀W₀'s edge, and 0.38 higher in HSE06 (20 and 14% of G₀W₀'s gap). DD-PBE0's and HISS's differed from the RPA's by 2 and 4% of it (root mean squares), though their gaps are 19 and 23% wider. None of those was a one-electron level, or that of a hydroxyl's own search. Shallow forms may ionise in a larger cell. Nothing that this method gives for defects in this film has been checked against measurements. Against six measured amorphous oxides with Sn or Mg, HSE06's gaps were on average 31% too narrow, and HISS's and DD-PBE0's 12 and 15% off (root mean squares). What follows is of the same method in oxides of In, Ga and Zn alone. We found no measured thermodynamic level or formation energy of this defect in an amorphous film, so those and their trends with composition are unchecked. In crystalline ZnO, each method makes the vacancy deep, with no stable +1 charge, as is observed. Its filled level's depth there was 32% (1.0 eV) less than its absorption peak's energy in HSE06, which misses our bar of 0.8 eV, and 9 to 11% less in DD-PBE0 and HISS. With no bar set, 53 neutral vacancies' filled levels in amorphous InGaZnO₄ were compared with the mean optical depths of states in two sorts of transistor, which were put down to vacancies only by comparison with DFT. On average HSE06's were 17 and 31% too shallow, DD-PBE0's 36 and 13% too deep, and HISS's within 15%. HSE06's gap of amorphous InGaZnO₄ is 21% under measured ones, and DD-PBE0's and HISS's are 8 to 9% over."], "members": [{"member": "cell 1, site 135 (SiZn2)", "note": "Its own metals are In3.", "r²SCAN": 2.18, "HSE06": 2.43, "DD-PBE0": 3.36, "HISS": 3.6, "HSE06, relaxed": 2.5}, {"member": "cell 1, site 136 (In3)", "r²SCAN": 2.18, "HSE06": 2.44, "DD-PBE0": 3.36, "HISS": 3.6, "HSE06, relaxed": 2.5}, {"member": "cell 1, site 87 (In2Zn2)", "note": "Its own metals are In3Zn.", "r²SCAN": 3.07, "HSE06": 3.17, "DD-PBE0": 4.07, "HISS": 4.21}, {"member": "cell 1, site 92 (In4)", "r²SCAN": 3.43, "HSE06": 3.45, "DD-PBE0": 4.34, "HISS": 4.52, "HSE06, relaxed": 3.51}, {"member": "cell 2, site 100 (In3)", "r²SCAN": 3.67, "HSE06": 3.86, "DD-PBE0": 4.77, "HISS": 4.9, "HSE06, relaxed": 3.93}, {"member": "cell 2, site 104 (In3Zn)", "r²SCAN": 3.14, "HSE06": 3.4, "DD-PBE0": 4.32, "HISS": 4.43, "HSE06, relaxed": 3.47}, {"member": "cell 2, site 118 (In2Si)", "note": "Its own metals are In2Zn2.", "r²SCAN": 2.55, "HSE06": 2.75, "DD-PBE0": 3.66, "HISS": 3.79, "HSE06, relaxed": 2.81}, {"member": "cell 2, site 122 (In2Si)", "r²SCAN": 2.53, "HSE06": 2.81, "DD-PBE0": 3.73, "HISS": 3.86, "HSE06, relaxed": 2.9}, {"member": "cell 3, site 112 (In2Si)", "note": "Its own metals are InSiZn. Its defect led to a lower form of the cell.", "r²SCAN": 2.12, "HSE06": 2.27, "DD-PBE0": 3.1, "HISS": 2.9, "HSE06, relaxed": 2.34}, {"member": "cell 3, site 62 (In2Si)", "note": "Its own metals are In2Zn2. Its defect led to a lower form of the cell.", "r²SCAN": 1.89, "HSE06": 2.01, "DD-PBE0": 2.89, "HISS": 2.98, "HSE06, relaxed": 2.09}, {"member": "cell 3, site 73 (InSiZn)", "note": "Its own metals are In3Zn.", "r²SCAN": 2.85, "HSE06": 2.88, "DD-PBE0": 3.76, "HISS": 3.79, "HSE06, relaxed": 2.97}, {"member": "cell 3, site 84 (In2Zn)", "r²SCAN": 2.83, "HSE06": 3.02, "DD-PBE0": 3.93, "HISS": 4.09, "HSE06, relaxed": 3.1}, {"member": "cell 4, site 113 (InZn3)", "r²SCAN": 3.54, "HSE06": 3.68, "DD-PBE0": 4.55, "HISS": 4.54, "HSE06, relaxed": 3.7}, {"member": "cell 4, site 118 (In2Zn2)", "r²SCAN": 3.5, "HSE06": 3.64, "DD-PBE0": 4.53, "HISS": 4.72, "HSE06, relaxed": 3.68}, {"member": "cell 4, site 63 (In3Zn)", "r²SCAN": 2.57, "HSE06": 2.49, "DD-PBE0": 3.35, "HISS": 3.24, "HSE06, relaxed": 2.56}, {"member": "cell 4, site 87 (In4)", "note": "Its own metals are In3Zn.", "r²SCAN": 1.79, "HSE06": 1.88, "DD-PBE0": 2.79, "HISS": 2.89, "HSE06, relaxed": 1.93}, {"member": "cell 5, site 144 (In4)", "r²SCAN": 3.36, "HSE06": 3.5, "DD-PBE0": 4.43, "HISS": 4.67, "HSE06, relaxed": 3.59}, {"member": "cell 5, site 71 (In2Zn)", "note": "Its own metals are In3Zn. Its defect led to a lower form of the cell.", "r²SCAN": 2.58, "HSE06": 2.64, "DD-PBE0": 3.53, "HISS": 3.61, "HSE06, relaxed": 2.67}, {"member": "cell 5, site 90 (Si2)", "note": "Its own metals are In2Zn.", "r²SCAN": 2.0, "HSE06": 2.06, "DD-PBE0": 2.95, "HISS": 3.02, "HSE06, relaxed": 2.18}, {"member": "cell 5, site 95 (In2Zn2)", "note": "Its defect led to a lower form of the cell.", "r²SCAN": 2.83, "HSE06": 2.99, "DD-PBE0": 3.9, "HISS": 4.01}, {"member": "cell 6, site 122 (In2Zn)", "r²SCAN": 2.95, "HSE06": 3.05, "DD-PBE0": 3.91, "HISS": 3.86, "HSE06, relaxed": 3.14}, {"member": "cell 6, site 124 (InSiZn)", "r²SCAN": 3.97, "HSE06": 4.21, "DD-PBE0": 5.11, "HISS": 5.25, "HSE06, relaxed": 4.24}, {"member": "cell 6, site 130 (In3Zn)", "r²SCAN": 3.21, "HSE06": 3.23, "DD-PBE0": 4.07, "HISS": 3.99, "HSE06, relaxed": 3.32}, {"member": "cell 6, site 79 (In2Si)", "r²SCAN": 3.02, "HSE06": 3.31, "DD-PBE0": 4.25, "HISS": 4.54, "HSE06, relaxed": 3.38}], "agreement": {"margin": 0.05, "all methods": {"on_each_member's_sign": {"agree": 24, "disagree": 0}, "on_each_pair's_order": {"agree": 238, "disagree": 14, "too_close_to_tell": 24}}, "HSE06 against r²SCAN": {"on_each_member's_sign": {"agree": 24, "disagree": 0}, "on_each_pair's_order": {"agree": 257, "disagree": 2, "too_close_to_tell": 17}, "mean_difference": 0.142, "mean_absolute_difference_as_percent_of_the_mean_size": 5.3, "mean_absolute_difference_in_changes_between_members_as_percent_of_their_mean_size": 15.8}, "DD-PBE0 against r²SCAN": {"on_each_member's_sign": {"agree": 24, "disagree": 0}, "on_each_pair's_order": {"agree": 254, "disagree": 3, "too_close_to_tell": 19}, "mean_difference": 1.04, "mean_absolute_difference_as_percent_of_the_mean_size": 36.7, "mean_absolute_difference_in_changes_between_members_as_percent_of_their_mean_size": 19.2}, "HISS against r²SCAN": {"on_each_member's_sign": {"agree": 24, "disagree": 0}, "on_each_pair's_order": {"agree": 239, "disagree": 14, "too_close_to_tell": 23}, "mean_difference": 1.14, "mean_absolute_difference_as_percent_of_the_mean_size": 40.2, "mean_absolute_difference_in_changes_between_members_as_percent_of_their_mean_size": 35.6}, "HSE06, relaxed against r²SCAN": {"on_each_member's_sign": {"agree": 22, "disagree": 0}, "on_each_pair's_order": {"agree": 217, "disagree": 3, "too_close_to_tell": 11}, "mean_difference": 0.211, "mean_absolute_difference_as_percent_of_the_mean_size": 7.5, "mean_absolute_difference_in_changes_between_members_as_percent_of_their_mean_size": 15.7}}}, {"quantity": "the formation energy at charge 0, in eV", "methods_and_checks": ["Plane-wave PAW DFT, in periodic amorphous cells of 52 to 72 metal atoms that a learned potential quenched and r²SCAN relaxed. r²SCAN found the structures, and the hybrids are single points there. DD-PBE0 has 1/ε∞ of exact exchange, and HISS is a double range-separated hybrid. \"HSE06, relaxed\" is no single point, but has each structure converged again in HSE06. At each charge DFT relaxed starting structures about the site, and for a full shell that stayed there a learned potential proposed more. The lowest form at the site was taken, which needn't be the lowest in the cell. Where hops were searched, it then settled, step by step, into any lower minimum that it reaches with its electrons kept, either over less than 0.2 eV or, if that minimum is no hop away, by a way no higher than its lowest hop. Values are for the settled form unless they say otherwise. A vacancy lies at that O site of the perfect film which is left over when all O are matched to those by the least movement, so it can move while trapped electrons stay on some of the same metals. An ionised one often settles at another site, and its main level then includes that move. Annealing, which wasn't done, would let an ionised one find lower sites and the glass close up further about it, and so raise its levels. Where no other start held two electrons, some moved metals or an O by 1 to 3 Å to make room for them, and how fast such a form arises is unknown. A formation energy has the Fermi level at the conduction edge, counts O from ½O₂ and H from ½H₂ at rest, and has Kumagai and Oba's correction for a charge's images. A level (q/q′) is the Fermi level at which those charges tie. Levels are counted from the same method's conduction edge in the perfect cell, with its atoms at rest, so a negative one is in the gap and a positive one in the band. A site that has no such form, as one that traps nothing, has no value. A random sample of defects was repeated, across some tens of amorphous oxides of In or Sn with various other cations. From each method's conduction edge, 136 levels lay on average 0.53 eV higher in r²SCAN than in the RPA with G₀W₀'s edge, and 0.38 higher in HSE06 (20 and 14% of G₀W₀'s gap). DD-PBE0's and HISS's differed from the RPA's by 2 and 4% of it (root mean squares), though their gaps are 19 and 23% wider. None of those was a one-electron level, or that of a hydroxyl's own search. Shallow forms may ionise in a larger cell. Nothing that this method gives for defects in this film has been checked against measurements. Against six measured amorphous oxides with Sn or Mg, HSE06's gaps were on average 31% too narrow, and HISS's and DD-PBE0's 12 and 15% off (root mean squares). What follows is of the same method in oxides of In, Ga and Zn alone. We found no measured thermodynamic level or formation energy of this defect in an amorphous film, so those and their trends with composition are unchecked. In crystalline ZnO, each method makes the vacancy deep, with no stable +1 charge, as is observed. Its filled level's depth there was 32% (1.0 eV) less than its absorption peak's energy in HSE06, which misses our bar of 0.8 eV, and 9 to 11% less in DD-PBE0 and HISS. With no bar set, 53 neutral vacancies' filled levels in amorphous InGaZnO₄ were compared with the mean optical depths of states in two sorts of transistor, which were put down to vacancies only by comparison with DFT. On average HSE06's were 17 and 31% too shallow, DD-PBE0's 36 and 13% too deep, and HISS's within 15%. HSE06's gap of amorphous InGaZnO₄ is 21% under measured ones, and DD-PBE0's and HISS's are 8 to 9% over."], "members": [{"member": "cell 1, site 135 (SiZn2)", "r²SCAN": 3.85, "HSE06": 3.66, "DD-PBE0": 3.75, "HISS": 4.16, "HSE06, relaxed": 3.66}, {"member": "cell 1, site 136 (In3)", "note": "Its trapped form is shallow in r²SCAN.", "r²SCAN": 2.84, "HSE06": 2.63, "DD-PBE0": 2.72, "HISS": 3.15, "HSE06, relaxed": 2.62}, {"member": "cell 1, site 87 (In2Zn2)", "r²SCAN": 3.41, "HSE06": 3.07, "DD-PBE0": 3.12, "HISS": 3.4, "HSE06, relaxed": 3.06}, {"member": "cell 1, site 92 (In4)", "r²SCAN": 3.09, "HSE06": 2.81, "DD-PBE0": 2.86, "HISS": 3.19}, {"member": "cell 2, site 100 (In3)", "r²SCAN": 2.65, "HSE06": 2.3, "DD-PBE0": 2.33, "HISS": 2.52, "HSE06, relaxed": 2.31}, {"member": "cell 2, site 104 (In3Zn)", "r²SCAN": 2.81, "HSE06": 2.68, "DD-PBE0": 2.76, "HISS": 3.11, "HSE06, relaxed": 2.71}, {"member": "cell 2, site 118 (In2Si)", "r²SCAN": 4.54, "HSE06": 4.31, "DD-PBE0": 4.38, "HISS": 4.78, "HSE06, relaxed": 4.31}, {"member": "cell 2, site 122 (In2Si)", "r²SCAN": 3.53, "HSE06": 3.34, "DD-PBE0": 3.4, "HISS": 3.72, "HSE06, relaxed": 3.34}, {"member": "cell 3, site 112 (In2Si)", "note": "Its defect led to a lower form of the cell. Its trapped form is shallow in r²SCAN.", "r²SCAN": 4.01, "HSE06": 3.87, "DD-PBE0": 3.94, "HISS": 4.25}, {"member": "cell 3, site 62 (In2Si)", "note": "Its defect led to a lower form of the cell.", "r²SCAN": 3.59, "HSE06": 3.33, "DD-PBE0": 3.38, "HISS": 3.76, "HSE06, relaxed": 3.32}, {"member": "cell 3, site 73 (InSiZn)", "note": "Its trapped form is shallow in r²SCAN.", "r²SCAN": 3.85, "HSE06": 3.59, "DD-PBE0": 3.64, "HISS": 3.93, "HSE06, relaxed": 3.59}, {"member": "cell 3, site 84 (In2Zn)", "r²SCAN": 3.48, "HSE06": 3.3, "DD-PBE0": 3.39, "HISS": 3.81, "HSE06, relaxed": 3.31}, {"member": "cell 4, site 113 (InZn3)", "r²SCAN": 3.53, "HSE06": 3.26, "DD-PBE0": 3.29, "HISS": 3.44, "HSE06, relaxed": 3.25}, {"member": "cell 4, site 118 (In2Zn2)", "r²SCAN": 3.72, "HSE06": 3.51, "DD-PBE0": 3.59, "HISS": 3.99, "HSE06, relaxed": 3.49}, {"member": "cell 4, site 87 (In4)", "r²SCAN": 3.0, "HSE06": 2.66, "DD-PBE0": 2.71, "HISS": 3.04, "HSE06, relaxed": 2.65}, {"member": "cell 5, site 144 (In4)", "r²SCAN": 3.43, "HSE06": 3.22, "DD-PBE0": 3.31, "HISS": 3.73, "HSE06, relaxed": 3.24}, {"member": "cell 5, site 71 (In2Zn)", "note": "Its defect led to a lower form of the cell.", "r²SCAN": 3.35, "HSE06": 3.2, "DD-PBE0": 3.3, "HISS": 3.77, "HSE06, relaxed": 3.19}, {"member": "cell 5, site 90 (Si2)", "r²SCAN": 5.44, "HSE06": 5.2, "DD-PBE0": 5.25, "HISS": 5.55, "HSE06, relaxed": 5.19}, {"member": "cell 5, site 95 (In2Zn2)", "note": "Its defect led to a lower form of the cell.", "r²SCAN": 3.67, "HSE06": 3.49, "DD-PBE0": 3.57, "HISS": 3.94, "HSE06, relaxed": 3.49}, {"member": "cell 6, site 122 (In2Zn)", "r²SCAN": 2.97, "HSE06": 2.64, "DD-PBE0": 2.68, "HISS": 2.88, "HSE06, relaxed": 2.63}, {"member": "cell 6, site 124 (InSiZn)", "r²SCAN": 4.34, "HSE06": 4.02, "DD-PBE0": 4.06, "HISS": 4.25, "HSE06, relaxed": 4.02}, {"member": "cell 6, site 130 (In3Zn)", "r²SCAN": 4.1, "HSE06": 3.79, "DD-PBE0": 3.84, "HISS": 4.1, "HSE06, relaxed": 3.78}, {"member": "cell 6, site 79 (In2Si)", "r²SCAN": 5.03, "HSE06": 4.83, "DD-PBE0": 4.91, "HISS": 5.35, "HSE06, relaxed": 4.83}], "agreement": {"margin": 0.05, "all methods": {"on_each_member's_sign": {"agree": 23, "disagree": 0}, "on_each_pair's_order": {"agree": 222, "disagree": 10, "too_close_to_tell": 21}}, "HSE06 against r²SCAN": {"on_each_member's_sign": {"agree": 23, "disagree": 0}, "on_each_pair's_order": {"agree": 234, "disagree": 2, "too_close_to_tell": 17}, "mean_difference": -0.24, "mean_absolute_difference_as_percent_of_the_mean_size": 6.6, "mean_absolute_difference_in_changes_between_members_as_percent_of_their_mean_size": 10.3}, "DD-PBE0 against r²SCAN": {"on_each_member's_sign": {"agree": 23, "disagree": 0}, "on_each_pair's_order": {"agree": 232, "disagree": 3, "too_close_to_tell": 18}, "mean_difference": -0.176, "mean_absolute_difference_as_percent_of_the_mean_size": 4.8, "mean_absolute_difference_in_changes_between_members_as_percent_of_their_mean_size": 13.0}, "HISS against r²SCAN": {"on_each_member's_sign": {"agree": 23, "disagree": 0}, "on_each_pair's_order": {"agree": 222, "disagree": 10, "too_close_to_tell": 21}, "mean_difference": 0.156, "mean_absolute_difference_as_percent_of_the_mean_size": 5.2, "mean_absolute_difference_in_changes_between_members_as_percent_of_their_mean_size": 24.6}, "HSE06, relaxed against r²SCAN": {"on_each_member's_sign": {"agree": 21, "disagree": 0}, "on_each_pair's_order": {"agree": 192, "disagree": 3, "too_close_to_tell": 15}, "mean_difference": -0.245, "mean_absolute_difference_as_percent_of_the_mean_size": 6.7, "mean_absolute_difference_in_changes_between_members_as_percent_of_their_mean_size": 10.6}}}, {"quantity": "the barrier of the lowest hop found at charge 0 (the vacancy moves), in eV"}, {"quantity": "the barrier of the lowest hop found at charge +2 (the vacancy moves), in eV"}]}